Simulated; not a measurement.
{"formula": "RbNaLiAs", "space_group": "R3m", "property": "Bader charges", "method": {"name": "r²SCAN+rVV10, with Bader's analysis of the density", "program": "our DFT code", "known_error": "In our tests on over 100 crystals, our DFT code's and VASP's mean charges of an element differed by 0.01 e in the median, and by about 0.3 e at most, in perchlorates, where our DFT code's match a calculation with all the electrons."}, "notes": ["A Bader charge is not an oxidation state: in a salt it's usually smaller, and in an alloy it also counts how the atoms share the space.", "Our own script averages the atoms' charges, and gives any maximum of the density on a bond between two like atoms of a non-metal or metalloid to those atoms."], "caution": "The crystal's structure or ground state is in some doubt; see the notes after the results.", "values": {"mean_charges_e": {"Rb": 0.68, "Na": 0.76, "Li": 0.86, "As": -2.29}, "mean_basin_volumes_Å3": {"Rb": 37.0, "Na": 12.8, "Li": 4.6, "As": 65.2}}, "structure": {"cell": {"a": 4.733, "c": 18.502}, "sites": [["Rb", "3a", 0, 0, 0], ["Na", "3a", 0, 0, 0.1822], ["Li", "3a", 0, 0, 0.4634], ["As", "3a", 0, 0, 0.7971]], "relaxed_in": "r²SCAN+rVV10", "starting_structure": "a calculated one from the Alexandria database"}, "ground_state": {"method": "r²SCAN+rVV10", "program": "our DFT code", "energy_above_hull_meV_per_atom": 56, "magnetic_order": "none"}, "notes_on_the_results": {"notes": ["The remaining notes are on the crystal's structure and ground state.", "In r²SCAN+rVV10, a gap as narrow as this crystal's is often half the real one, or less."]}, "run_times": {"this_property": ["Our DFT code, r²SCAN+rVV10 single point with Bader charges (4 atoms, 320 k-points): 18 s on 4 vCPUs (Intel Xeon)."]}}